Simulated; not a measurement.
{"formula": "Cu2ZnSiSe2S2", "space_group": "C2", "property": "point defect", "of": {"defect": "Li on Zn's site"}, "method": {"name": "r²SCAN supercell at one k-point, searched from several starting structures in PBEsol, corrected for its size, and set against HSE06's band edges", "program": "VASP 6.6.1, with our DFT code for the band edges and the permittivity, and pydefect 0.10.1 for the correction", "known_error": "Twenty-four acceptors' levels were 0.26 eV from measured ones on average, and mostly too deep; formation energies were 0.5 eV off for Schottky and Frenkel pairs, nearly all in halides, and a like calculation of neutral oxygen vacancies was 0.8 eV off."}, "notes": ["Charges from +1 to −1 were calculated, in a supercell of 48 atoms whose images lie 10.1 Å apart. There, at one mean-value k-point, away from Γ, VASP relaxed eight defect structures with PBEsol, and then, with r²SCAN, the best at each charge that the defect held. A relaxation stops, often at its first step in the second functional, once it is predicted to gain under 4 meV more in the first or 8 meV in the second, and that gain is counted. One that runs out of steps may have up to 50 meV left. The size correction (after Kumagai and Oba) uses a static permittivity of 9.2 to 10.2 by axis.", "Only the nearest neighbours are listed, so longer bonds may be left out.", "The remaining notes are on the crystal's structure and ground state.", "r²SCAN puts Cu's and Ag's filled d levels too high, so such a compound's gap is typically 0.6 to 1.1 eV too narrow, and can close."], "values": {"host_band_gap_eV": 2.06, "stable_charges": [0, -1], "transition_levels": [{"charges": "0/-1", "above_valence_band_eV": 0.11, "below_conduction_band_eV": 1.95, "kind": "shallow acceptor"}], "formation_energy_with_fermi_level_at_valence_band_top_eV": {"0": 0.7, "-1": 0.81}, "formation_energy_with_fermi_level_in_mid_gap_eV": -0.22, "growth_for_these_energies": {"favours_the_defect": "most", "chemical_potentials_from_elements_at_0_K_eV": {"Li": -2.01, "Zn": -1.08}, "in_equilibrium_with": ["the phases into which the crystal would decompose, in its place", "solid Cu₄Si from our own calculations", "solid ZnSe from the Materials Project", "solid Cu₃SiSe₄ from OQMD", "solid SiSe₂ (structure by analogy)", "solid Li₂ZnSiSe₄ (structure by analogy)"]}}, "structure": {"cell": {"a": 12.006, "b": 5.363, "c": 5.373, "beta": 116.04}, "sites": [["Cu", "4c", 0.2502, 0, 0.2811], ["Zn", "2a", 0, 0.4911, 0], ["Si", "2b", 0, 0.0148, 0.5], ["Se", "4c", 0.1277, 0.7682, 0.8631], ["S", "4c", 0.1204, 0.2381, 0.3859]], "relaxed_in": "r²SCAN", "starting_structure": "a calculated one from the Open Quantum Materials Database"}, "ground_state": {"method": "r²SCAN", "program": "our DFT code", "energy_above_hull_meV_per_atom": 10, "magnetic_order": "none"}, "notes_on_the_results": {"notes": ["Aligned by the mean electrostatic potential, HSE06's valence-band top lies 0.66 eV below r²SCAN's, and its conduction-band bottom 0.15 eV above r²SCAN's, whose gap is 1.25 eV with the supercell's settings. Unless it is said below, a deep level stays put while those edges move, so its depth changes by that edge's shift.", "The level (0/−1) is shallow: no deeper state of its hole was found by a search that began in PBEsol, and a hydrogen-like model with a calculated band mass of 0.76 free-electron masses binds it by roughly 0.11 eV.", "At a charge of −1, it has 2 S at 2.40 Å and 2 Se at 2.53 Å, where Zn had 2 S at 2.37 Å and 2 Se at 2.47 Å.", "These energies put the crystal 10 meV per atom above its competing phases of other formulas, which is within the functional's error, so it is taken as level with them, which narrows the chemical potentials' range or fixes them.", "With the Fermi level less than 1.25 eV below the conduction-band bottom its energy is below zero, so it would form until it had pushed the Fermi level back."]}, "run_times": {"this_property": ["Our DFT code, r²SCAN single point (8 atoms, 60 k-points): 18 s on 4 vCPUs (AMD EPYC 7R13).", "Our DFT code, HSE06 single point with band energies (8 atoms, 5×5×5 k-mesh, bands at 2 k-points): 68 s on 16 vCPUs (AMD EPYC).", "Our DFT code, r²SCAN single point with band energies (8 atoms, 128 k-points, bands at 4 k-points): 18 s on 4 vCPUs (Intel Xeon 6975P-C).", "Our DFT code, r²SCAN DFPT Γ-point phonons, permittivity and Born charges with their ground state (8 atoms, 128 k-points, further k-points of its own for the field's response): 6 s on one H100 GPU.", "pydefect, finite-size charge corrections, 7 runs: 2 to 3 s each on 4 vCPUs (Intel Xeon), summing to 17 s.", "Its runs, timed or not, include those on the perfect crystal, and any on an element, but not those behind its hull of competing phases."]}}